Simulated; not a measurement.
{"material": "amorphous Er₀.₇Zn₀.₃O₁.₃₅ on Si", "family": "amorphous insulators on silicon, germanium and other cubic channels", "design": {"channel": "Si", "host": "Er", "guest": "Zn", "share": 0.3, "nitrogen": 0}, "what": "one periodic stack of amorphous Er₀.₇Zn₀.₃O₁.₃₅ and Si(001), with two interfaces", "formula": "Er36Zn15O85Si88", "method": "A stack is periodic, with two abrupt interfaces on Si(001), and has no native oxide, interlayer, hydrogen or fixed charge. The insulator has just enough extra anions to take the electrons of the faces' cut bonds. The insulator was melted and quenched between the faces by the learned potential PET-MAD, with every mass set to 25 u, under restraints that keep the channel whole, its back bonds free of anions, the anions apart and the film unpolarised. Then r²SCAN relaxed it for up to about eight steps at one k-point, with the channel's inner planes held, and lined up the two sides by the potentials at their atoms. The insulator's edges are medians over 6 cells of the glass alone, which PET-MAD quenched and r²SCAN relaxed. They are from PBE0 with 1/ε∞ of exact exchange, in one snapshot of PET-MAD's zero-point and 300 K vibrations. The channel's edges are HSE06's at r²SCAN's lattice, with the valence edge raised as spin–orbit coupling raises r²SCAN's. The code is our DFT code, but for the channel's lattice and spin–orbit shift and the glass's ε∞, which are VASP's.", "check_against_measurements": {"summary": "This method failed its check, against internal photoemission from one group on 12 channels and photoemission from seven groups on silicon. Between channels, a change in the insulator's conduction edge over the channel's valence edge was 0.68 eV off (root mean square), where 0.5 was allowed and predicting no change gives 0.70. A change of insulator was 0.69 eV off for electrons, against 0.64, and 0.87 for holes, against 0.92. Without silica, both were about twice as far off as predicting no change. Against internal photoemission, the conduction edges of insulators other than silica lay 0.5 eV too low on silicon, on average, and 0.5 eV too high on germanium. Barriers for holes were 0.7 eV too high on average, and Al₂O₃'s and HfO₂'s on silicon 0.9 to 2.3 eV too high. Nine of the alloy channels weren't compared, SiGe among them. The channel's gap, which the barrier for electrons subtracts, is unchecked, as are the density, the permittivity and the bonds.", "properties": {}}, "known_limit": "Where our DFT code holds a lanthanide's 4f shell in the core, it uses pslibrary's PAW files with an added f projector. That projector was set by agreement with VASP, so a repeat in VASP isn't wholly independent.", "caveats": ["The potential feels no long-range field, and it sets where the ions near the interface end up, and so the interface's dipole. Melting eight pairs again in r²SCAN moved their mean barriers by up to 0.7 eV, and the standard errors leave that out.", "A stack has a gap if r²SCAN gives it over 0.3 eV at its one k-point. The others are averaged in, and the mean is unsound if they are the majority.", "The learned potential treated Er as Y. DFT has Er with its 4f shell in the core, so the edges leave out any 4f levels.", "By our own rule, a cell is partly crystallised if its cations' strongest Bragg peak is over half a perfect crystal's. Glassy ones have 0.15 to 0.4 of it, and some lie between.", "The hybrid's gaps of these glasses can miss those of real films by about 2 eV either way. Silica's is 9.9 eV against a measured 8.9 (Afanas'ev and Stesmans, 2000)."], "this_stack": {"electron_barrier_ev": 0.822, "hole_barrier_ev": 2.906, "r2scan_gap_at_one_k_point_ev": 0.802}, "mean_of_all_stacks": {"electron_barrier_ev": 0.82, "hole_barrier_ev": 2.91, "percent_with_a_gap": 100.0}, "partly_crystallised": false, "strongest_bragg_peak_of_the_cations": 0.289, "mean_atom_of_the_channel_faces": {"bonds_to_insulator_anions": 2.062, "bonds_to_insulator_cations": 0.0, "bonds_along_the_face": 0.0, "share_with_under_four_bonds": 0.0}, "largest_force_left_ev_angstrom": 0.063, "quench_ps": 15.0, "structure_from_learned_potential": {"lattice_angstrom": [[10.88, 0.0, 0.0], [0.0, 10.88, 0.0], [0.0, 0.0, 31.837]], "sites_fractional": [["Si", 0.0373, 0.0237, 0.4338], ["Si", 0.2322, 0.2442, 0.4255], ["Si", 0.9804, 0.4935, 0.4232], ["Si", 0.2705, 0.7736, 0.431], ["Si", 0.4688, 0.9851, 0.4261], ["Si", 0.7746, 0.2678, 0.4252], ["Si", 0.5284, 0.5258, 0.4519], ["Si", 0.7168, 0.7474, 0.4286], ["Si", 0.1225, 0.3805, 0.3828], ["Si", 0.3691, 0.1298, 0.3836], ["Si", 0.1312, 0.881, 0.3868], ["Si", 0.3833, 0.62, 0.3914], ["Si", 0.6163, 0.3817, 0.3897], ["Si", 0.8853, 0.1197, 0.3878], ["Si", 0.6108, 0.8768, 0.3833], ["Si", 0.8663, 0.6383, 0.3854], ["Si", 0.9989, 0.2485, 0.3417], ["Si", 0.2498, 0.0006, 0.341], ["Si", 0.0018, 0.7554, 0.3435], ["Si", 0.2558, 0.506, 0.3436], ["Si", 0.5023, 0.2541, 0.3431], ["Si", 0.7509, 1.0, 0.3439], ["Si", 0.493, 0.7441, 0.3422], ["Si", 0.7453, 0.5007, 0.3436], ["Si", 0.125, 0.125, 0.299], ["Si", 0.375, 0.375, 0.299], ["Si", 0.125, 0.625, 0.299], ["Si", 0.375, 0.875, 0.299], ["Si", 0.625, 0.125, 0.299], ["Si", 0.875, 0.375, 0.299], ["Si", 0.625, 0.625, 0.299], ["Si", 0.875, 0.875, 0.299], ["Si", 0.0, 0.0, 0.2563], ["Si", 0.25, 0.25, 0.2563], ["Si", 0.0, 0.5, 0.2563], ["Si", 0.25, 0.75, 0.2563], ["Si", 0.5, 0.0, 0.2563], ["Si", 0.75, 0.25, 0.2563], ["Si", 0.5, 0.5, 0.2563], ["Si", 0.75, 0.75, 0.2563], ["Si", 0.125, 0.375, 0.2136], ["Si", 0.375, 0.125, 0.2136], ["Si", 0.125, 0.875, 0.2136], ["Si", 0.375, 0.625, 0.2136], ["Si", 0.625, 0.375, 0.2136], ["Si", 0.875, 0.125, 0.2136], ["Si", 0.625, 0.875, 0.2136], ["Si", 0.875, 0.625, 0.2136], ["Si", 0.0, 0.25, 0.1709], ["Si", 0.25, 0.0, 0.1709], ["Si", 0.0, 0.75, 0.1709], ["Si", 0.25, 0.5, 0.1709], ["Si", 0.5, 0.25, 0.1709], ["Si", 0.75, 0.0, 0.1709], ["Si", 0.5, 0.75, 0.1709], ["Si", 0.75, 0.5, 0.1709], ["Si", 0.125, 0.125, 0.1281], ["Si", 0.375, 0.375, 0.1281], ["Si", 0.125, 0.625, 0.1281], ["Si", 0.375, 0.875, 0.1281], ["Si", 0.625, 0.125, 0.1281], ["Si", 0.875, 0.375, 0.1281], ["Si", 0.625, 0.625, 0.1281], ["Si", 0.875, 0.875, 0.1281], ["Si", 0.0018, 0.9993, 0.0868], ["Si", 0.2477, 0.2533, 0.0883], ["Si", 0.9959, 0.5049, 0.0834], ["Si", 0.2494, 0.751, 0.0842], ["Si", 0.5033, 0.9967, 0.0842], ["Si", 0.7512, 0.25, 0.0842], ["Si", 0.5022, 0.4979, 0.0863], ["Si", 0.7485, 0.7513, 0.0827], ["Si", 0.125, 0.3735, 0.0446], ["Si", 0.3779, 0.1347, 0.048], ["Si", 0.1292, 0.8856, 0.0422], ["Si", 0.3739, 0.6175, 0.0439], ["Si", 0.6285, 0.379, 0.0419], ["Si", 0.88, 0.1208, 0.0434], ["Si", 0.6225, 0.8736, 0.0364], ["Si", 0.875, 0.631, 0.0372], ["Si", 0.0244, 0.2294, 0.003], ["Si", 0.2456, 0.0353, 0.0031], ["Si", 0.9926, 0.7794, 0.9978], ["Si", 0.2712, 0.4674, 0.0017], ["Si", 0.485, 0.2646, 0.003], ["Si", 0.7792, 0.9837, 0.9979], ["Si", 0.506, 0.718, 0.9973], ["Si", 0.7265, 0.5205, 0.9958], ["O", 0.3632, 0.1154, 0.7969], ["O", 0.7598, 0.0143, 0.7077], ["O", 0.1242, 0.3706, 0.5349], ["O", 0.4862, 0.8193, 0.5416], ["Er", 0.8458, 0.5663, 0.7718], ["O", 0.5505, 0.59, 0.5908], ["Zn", 0.9187, 0.1002, 0.8279], ["O", 0.4631, 0.3367, 0.8221], ["O", 0.8943, 0.1401, 0.8881], ["O", 0.0767, 0.7344, 0.9584], ["Er", 0.53, 0.0027, 0.9259], ["O", 0.9737, 0.5452, 0.6094], ["O", 0.5768, 0.199, 0.739], ["O", 0.4156, 0.5655, 0.4844], ["Er", 0.0707, 0.564, 0.9114], ["Zn", 0.4555, 0.6106, 0.5416], ["Er", 0.2168, 0.5033, 0.7242], ["O", 0.7665, 0.3857, 0.8678], ["Er", 0.7142, 0.2666, 0.9202], ["O", 0.8761, 0.3842, 0.4348], ["O", 0.7383, 0.0477, 0.9538], ["O", 0.539, 0.4052, 0.9147], ["Er", 0.7994, 0.4558, 0.4978], ["O", 0.6834, 0.4574, 0.7603], ["O", 0.2803, 0.2155, 0.8785], ["Er", 0.5433, 0.2358, 0.4971], ["O", 0.9718, 0.9345, 0.7439], ["Er", 0.4082, 0.5555, 0.9151], ["O", 0.0875, 0.1447, 0.8069], ["O", 0.0146, 0.5402, 0.4707], ["O", 0.686, 0.1857, 0.6385], ["O", 0.0891, 0.823, 0.6594], ["Er", 0.428, 0.5205, 0.6496], ["O", 0.2686, 0.6222, 0.5537], ["O", 0.7708, 0.463, 0.9517], ["O", 0.3698, 0.1192, 0.6608], ["O", 0.6361, 0.6326, 0.4487], ["Zn", 0.9987, 0.3939, 0.5743], ["O", 0.2266, 0.7067, 0.7338], ["O", 0.528, 0.62, 0.8684], ["O", 0.93, 0.2483, 0.7089], ["Er", 0.7181, 0.5655, 0.8869], ["Er", 0.7598, 0.2742, 0.7471], ["O", 0.3935, 0.2253, 0.5436], ["O", 0.8854, 0.8807, 0.9794], ["Er", 0.242, 0.8337, 0.9259], ["O", 0.6302, 0.1287, 0.548], ["O", 0.0703, 0.7972, 0.5602], ["O", 0.0695, 0.3831, 0.8773], ["O", 0.0229, 0.6813, 0.7948], ["Er", 0.0284, 0.7491, 0.7209], ["Zn", 0.0374, 0.2667, 0.7585], ["Er", 0.2123, 0.5213, 0.4969], ["O", 0.3297, 0.981, 0.9653], ["O", 0.2279, 0.6646, 0.8829], ["O", 0.9208, 0.3728, 0.7868], ["O", 0.7544, 0.8318, 0.4688], ["Er", 0.8079, 0.1766, 0.5853], ["Zn", 0.4495, 0.2827, 0.8842], ["O", 0.7735, 0.1308, 0.7944], ["O", 0.2931, 0.3113, 0.4668], ["O", 0.7361, 0.7469, 0.6285], ["O", 0.5778, 0.9464, 0.7916], ["Zn", 0.6536, 0.3523, 0.6501], ["Er", 0.2752, 0.8307, 0.5387], ["Er", 0.4845, 0.1642, 0.6016], ["Er", 0.2659, 0.3019, 0.8115], ["Er", 0.7801, 0.9207, 0.7681], ["O", 0.5495, 0.98, 0.6252], ["O", 0.923, 0.0168, 0.6174], ["O", 0.6623, 0.875, 0.896], ["Er", 0.2295, 0.6926, 0.8073], ["O", 0.228, 0.5262, 0.654], ["O", 0.2725, 0.498, 0.7946], ["O", 0.5302, 0.0491, 0.4677], ["O", 0.2011, 0.0226, 0.558], ["O", 0.5424, 0.1878, 0.9648], ["Er", 0.9239, 0.7939, 0.5102], ["O", 0.4242, 0.7352, 0.9544], ["O", 0.4906, 0.3445, 0.6327], ["O", 0.9051, 0.6649, 0.8921], ["O", 0.1518, 0.0588, 0.7053], ["O", 0.2344, 0.8972, 0.7959], ["O", 0.0007, 0.9555, 0.4762], ["Er", 0.5715, 0.0556, 0.6904], ["Er", 0.9513, 0.4184, 0.6647], ["Er", 0.5621, 0.151, 0.8075], ["O", 0.3799, 0.3676, 0.9892], ["O", 0.7578, 0.4829, 0.6613], ["O", 0.7419, 0.677, 0.8225], ["Er", 0.6348, 0.9369, 0.5164], ["O", 0.3955, 0.9081, 0.8799], ["Zn", 0.1232, 0.0054, 0.7646], ["O", 0.3694, 0.8843, 0.4465], ["O", 0.1376, 0.1385, 0.4492], ["O", 0.6169, 0.6219, 0.9819], ["O", 0.9664, 0.2706, 0.6172], ["Er", 0.5226, 0.7928, 0.6126], ["O", 0.4418, 0.7066, 0.7877], ["O", 0.1236, 0.9821, 0.8991], ["O", 0.3149, 0.805, 0.613], ["O", 0.8074, 0.3763, 0.5596], ["O", 0.5244, 0.6921, 0.6763], ["O", 0.4205, 0.9114, 0.7127], ["O", 0.807, 0.9144, 0.5494], ["Zn", 0.8157, 0.8822, 0.6086], ["Zn", 0.0583, 0.9608, 0.5845], ["Er", 0.2588, 0.0249, 0.8485], ["O", 0.5979, 0.4333, 0.487], ["Er", 0.2117, 0.1974, 0.5224], ["O", 0.2102, 0.7316, 0.476], ["Er", 0.5601, 0.7977, 0.8401], ["O", 0.8094, 0.7299, 0.7301], ["O", 0.817, 0.6282, 0.5303], ["O", 0.5774, 0.1483, 0.8807], ["Er", 0.8507, 0.937, 0.9025], ["Zn", 0.3991, 0.9501, 0.7708], ["O", 0.2056, 0.3013, 0.7409], ["O", 0.006, 0.5411, 0.7165], ["Zn", 0.9243, 0.3644, 0.846], ["O", 0.418, 0.5, 0.7189], ["Er", 0.1424, 0.6683, 0.6129], ["Er", 0.2716, 0.9317, 0.6664], ["Zn", 0.7001, 0.6828, 0.6866], ["Er", 0.9486, 0.0567, 0.6858], ["Zn", 0.2749, 0.1948, 0.7014], ["Er", 0.0834, 0.1967, 0.9094], ["O", 0.9708, 0.2823, 0.9597], ["O", 0.1377, 0.1337, 0.9843], ["O", 0.878, 0.9185, 0.8345], ["O", 0.742, 0.2354, 0.4737], ["Er", 0.4968, 0.5039, 0.7824], ["Zn", 0.4157, 0.7253, 0.7256], ["Er", 0.7659, 0.5723, 0.593], ["Zn", 0.9136, 0.7435, 0.8371], ["O", 0.2273, 0.5122, 0.9554]]}, "structure_after_r2scan": {"lattice_angstrom": [[10.88, 0.0, 0.0], [0.0, 10.88, 0.0], [0.0, 0.0, 31.837]], "sites_fractional": [["Si", 0.0324, 0.0186, 0.433], ["Si", 0.2383, 0.2277, 0.4261], ["Si", 0.9811, 0.4921, 0.4246], ["Si", 0.27, 0.7767, 0.4311], ["Si", 0.4739, 0.9831, 0.4245], ["Si", 0.7727, 0.27, 0.4255], ["Si", 0.5166, 0.5202, 0.4475], ["Si", 0.7137, 0.739, 0.4296], ["Si", 0.1269, 0.3758, 0.3861], ["Si", 0.3719, 0.1239, 0.3814], ["Si", 0.1293, 0.8792, 0.3866], ["Si", 0.3809, 0.6223, 0.3921], ["Si", 0.6167, 0.3802, 0.3891], ["Si", 0.8843, 0.1215, 0.3887], ["Si", 0.6149, 0.8722, 0.3832], ["Si", 0.8673, 0.6351, 0.386], ["Si", 0.0005, 0.2489, 0.3427], ["Si", 0.2482, 0.9973, 0.3403], ["Si", 0.0006, 0.7538, 0.3434], ["Si", 0.2551, 0.5039, 0.3444], ["Si", 0.5032, 0.2536, 0.3425], ["Si", 0.7519, 0.0001, 0.344], ["Si", 0.4927, 0.7438, 0.342], ["Si", 0.7451, 0.5002, 0.3433], ["Si", 0.125, 0.125, 0.299], ["Si", 0.375, 0.375, 0.299], ["Si", 0.125, 0.625, 0.299], ["Si", 0.375, 0.875, 0.299], ["Si", 0.625, 0.125, 0.299], ["Si", 0.875, 0.375, 0.299], ["Si", 0.625, 0.625, 0.299], ["Si", 0.875, 0.875, 0.299], ["Si", 0.0, 0.0, 0.2563], ["Si", 0.25, 0.25, 0.2563], ["Si", 0.0, 0.5, 0.2563], ["Si", 0.25, 0.75, 0.2563], ["Si", 0.5, 0.0, 0.2563], ["Si", 0.75, 0.25, 0.2563], ["Si", 0.5, 0.5, 0.2563], ["Si", 0.75, 0.75, 0.2563], ["Si", 0.125, 0.375, 0.2136], ["Si", 0.375, 0.125, 0.2136], ["Si", 0.125, 0.875, 0.2136], ["Si", 0.375, 0.625, 0.2136], ["Si", 0.625, 0.375, 0.2136], ["Si", 0.875, 0.125, 0.2136], ["Si", 0.625, 0.875, 0.2136], ["Si", 0.875, 0.625, 0.2136], ["Si", 0.0, 0.25, 0.1709], ["Si", 0.25, 0.0, 0.1709], ["Si", 0.0, 0.75, 0.1709], ["Si", 0.25, 0.5, 0.1709], ["Si", 0.5, 0.25, 0.1709], ["Si", 0.75, 0.0, 0.1709], ["Si", 0.5, 0.75, 0.1709], ["Si", 0.75, 0.5, 0.1709], ["Si", 0.125, 0.125, 0.1281], ["Si", 0.375, 0.375, 0.1281], ["Si", 0.125, 0.625, 0.1281], ["Si", 0.375, 0.875, 0.1281], ["Si", 0.625, 0.125, 0.1281], ["Si", 0.875, 0.375, 0.1281], ["Si", 0.625, 0.625, 0.1281], ["Si", 0.875, 0.875, 0.1281], ["Si", 0.0034, 0.9978, 0.0855], ["Si", 0.2488, 0.252, 0.0877], ["Si", 0.996, 0.5041, 0.0823], ["Si", 0.249, 0.7503, 0.0839], ["Si", 0.5045, 0.9958, 0.0836], ["Si", 0.7531, 0.2481, 0.0837], ["Si", 0.5027, 0.4966, 0.086], ["Si", 0.7501, 0.75, 0.0815], ["Si", 0.1252, 0.3715, 0.0432], ["Si", 0.3773, 0.131, 0.0468], ["Si", 0.1302, 0.8827, 0.0398], ["Si", 0.3729, 0.6163, 0.0436], ["Si", 0.6276, 0.3747, 0.0412], ["Si", 0.8817, 0.1196, 0.0413], ["Si", 0.6239, 0.873, 0.0346], ["Si", 0.8745, 0.6295, 0.0341], ["Si", 0.0286, 0.2261, 0.0003], ["Si", 0.2487, 0.0317, 0.0003], ["Si", 0.9941, 0.7796, 0.9936], ["Si", 0.273, 0.466, 0.0008], ["Si", 0.4834, 0.2614, 0.0016], ["Si", 0.7804, 0.9837, 0.9947], ["Si", 0.5038, 0.718, 0.997], ["Si", 0.7197, 0.517, 0.9943], ["O", 0.3693, 0.1001, 0.7925], ["O", 0.7597, 0.9893, 0.7054], ["O", 0.1288, 0.3732, 0.5327], ["O", 0.4816, 0.819, 0.5414], ["Er", 0.8455, 0.556, 0.772], ["O", 0.5458, 0.5886, 0.588], ["Zn", 0.9275, 0.0878, 0.8228], ["O", 0.4673, 0.3215, 0.8143], ["O", 0.9074, 0.1353, 0.8822], ["O", 0.0781, 0.7367, 0.9536], ["Er", 0.5307, 0.0029, 0.9228], ["O", 0.9709, 0.5417, 0.6086], ["O", 0.5867, 0.1841, 0.7362], ["O", 0.4044, 0.5643, 0.4819], ["Er", 0.0828, 0.5583, 0.9085], ["Zn", 0.4533, 0.6195, 0.5376], ["Er", 0.2181, 0.4948, 0.72], ["O", 0.7606, 0.3804, 0.8653], ["Er", 0.692, 0.2733, 0.9182], ["O", 0.8734, 0.3871, 0.4385], ["O", 0.7377, 0.0483, 0.9502], ["O", 0.5278, 0.3955, 0.91], ["Er", 0.7713, 0.4555, 0.4964], ["O", 0.6859, 0.4476, 0.7576], ["O", 0.2749, 0.209, 0.8701], ["Er", 0.53, 0.2301, 0.4968], ["O", 0.9725, 0.9203, 0.742], ["Er", 0.4157, 0.5569, 0.9173], ["O", 0.094, 0.1348, 0.8002], ["O", 0.0232, 0.5503, 0.4694], ["O", 0.6836, 0.1835, 0.6382], ["O", 0.0908, 0.8051, 0.6609], ["Er", 0.4279, 0.5153, 0.6456], ["O", 0.2631, 0.6296, 0.555], ["O", 0.7571, 0.4575, 0.9492], ["O", 0.3785, 0.0934, 0.6584], ["O", 0.6374, 0.6189, 0.4491], ["Zn", 0.9944, 0.394, 0.57], ["O", 0.2278, 0.6951, 0.7323], ["O", 0.5427, 0.6263, 0.875], ["O", 0.9244, 0.2362, 0.7059], ["Er", 0.7294, 0.5619, 0.8851], ["Er", 0.7643, 0.2658, 0.747], ["O", 0.3915, 0.21, 0.5471], ["O", 0.8871, 0.8821, 0.9744], ["Er", 0.2466, 0.8312, 0.9235], ["O", 0.6279, 0.1272, 0.5478], ["O", 0.0642, 0.7929, 0.5602], ["O", 0.0686, 0.3791, 0.877], ["O", 0.0264, 0.6693, 0.7924], ["Er", 0.0269, 0.7329, 0.7209], ["Zn", 0.0384, 0.2608, 0.7543], ["Er", 0.2068, 0.5372, 0.499], ["O", 0.3314, 0.9808, 0.9613], ["O", 0.2395, 0.6562, 0.8801], ["O", 0.9214, 0.3615, 0.7856], ["O", 0.7429, 0.8246, 0.4706], ["Er", 0.8034, 0.1793, 0.5852], ["Zn", 0.4417, 0.2778, 0.8774], ["O", 0.7762, 0.1159, 0.7912], ["O", 0.3173, 0.2724, 0.4675], ["O", 0.7335, 0.7403, 0.6258], ["O", 0.583, 0.9323, 0.7894], ["Zn", 0.6456, 0.3478, 0.6529], ["Er", 0.2656, 0.8346, 0.5407], ["Er", 0.4913, 0.1556, 0.6021], ["Er", 0.2733, 0.2846, 0.8034], ["Er", 0.7828, 0.904, 0.7668], ["O", 0.5883, 0.9651, 0.6219], ["O", 0.9103, 0.0171, 0.6178], ["O", 0.665, 0.8836, 0.8911], ["Er", 0.2332, 0.6769, 0.8045], ["O", 0.2332, 0.5287, 0.6514], ["O", 0.2753, 0.4834, 0.7894], ["O", 0.5331, 0.0459, 0.4669], ["O", 0.1814, 0.0206, 0.5534], ["O", 0.5385, 0.1861, 0.962], ["Er", 0.9126, 0.7936, 0.5115], ["O", 0.4219, 0.7387, 0.954], ["O", 0.4853, 0.3361, 0.6317], ["O", 0.9136, 0.647, 0.889], ["O", 0.1493, 0.0466, 0.7015], ["O", 0.2377, 0.8829, 0.7943], ["O", 0.9879, 0.9463, 0.4739], ["Er", 0.5759, 0.0397, 0.6895], ["Er", 0.9435, 0.4114, 0.6619], ["Er", 0.5665, 0.1349, 0.8042], ["O", 0.3821, 0.3675, 0.987], ["O", 0.7557, 0.4782, 0.6585], ["O", 0.7461, 0.6687, 0.8206], ["Er", 0.6306, 0.9373, 0.5169], ["O", 0.4001, 0.9054, 0.877], ["Zn", 0.126, 0.9901, 0.7619], ["O", 0.3726, 0.8847, 0.4438], ["O", 0.1358, 0.1297, 0.4492], ["O", 0.6069, 0.6149, 0.9796], ["O", 0.9625, 0.2717, 0.6136], ["Er", 0.5189, 0.784, 0.6111], ["O", 0.4457, 0.6896, 0.7873], ["O", 0.1331, 0.9792, 0.8956], ["O", 0.3153, 0.8131, 0.6122], ["O", 0.8001, 0.3763, 0.5575], ["O", 0.5245, 0.6822, 0.6729], ["O", 0.4272, 0.895, 0.7108], ["O", 0.8019, 0.9148, 0.5494], ["Zn", 0.7684, 0.9062, 0.6106], ["Zn", 0.0372, 0.9594, 0.5813], ["Er", 0.2624, 0.0162, 0.8454], ["O", 0.5769, 0.4249, 0.4854], ["Er", 0.2135, 0.1973, 0.5233], ["O", 0.2141, 0.7411, 0.4775], ["Er", 0.562, 0.7909, 0.8404], ["O", 0.8118, 0.7138, 0.7292], ["O", 0.8108, 0.6241, 0.529], ["O", 0.5725, 0.1445, 0.8769], ["Er", 0.8501, 0.9451, 0.8994], ["Zn", 0.4038, 0.9297, 0.7695], ["O", 0.2073, 0.292, 0.7341], ["O", 0.0094, 0.5273, 0.7135], ["Zn", 0.9219, 0.3483, 0.8466], ["O", 0.42, 0.4951, 0.715], ["Er", 0.1348, 0.665, 0.6122], ["Er", 0.2676, 0.91, 0.6693], ["Zn", 0.7047, 0.6732, 0.683], ["Er", 0.9441, 0.0432, 0.6851], ["Zn", 0.2755, 0.1771, 0.6964], ["Er", 0.0874, 0.1934, 0.9064], ["O", 0.9778, 0.2777, 0.9564], ["O", 0.1419, 0.1306, 0.9812], ["O", 0.8811, 0.909, 0.8322], ["O", 0.7298, 0.239, 0.4732], ["Er", 0.497, 0.4899, 0.7772], ["Zn", 0.4199, 0.7071, 0.7238], ["Er", 0.7653, 0.571, 0.5914], ["Zn", 0.9208, 0.7358, 0.8362], ["O", 0.2306, 0.5129, 0.9542]]}, "definitions": "The barrier for holes is the channel's valence edge less the insulator's, and that for electrons is the insulator's conduction edge less the channel's. By our own rule, the glass's valence edge passes over one filled level for every 20 anions, which in oxides usually puts it 0.2 to 0.7 eV under the highest, and with nitrogen can put it further. Its conduction edge passes over up to as many empty levels that are spread over fewer than ten atoms.", "run_times": ["r²SCAN and HSE06 on the channel's crystal in our DFT code (8 atoms): 26 s on 16 vCPUs (Intel Xeon).", "melt, quench and vibrations of the glass with PET-MAD, 6 runs (108 atoms): 1,760 to 2,204 s each on 4 vCPUs (AMD EPYC).", "r²SCAN relaxation of the glass in our DFT code, 6 runs (108 atoms): 135 to 1,040 s each on 16 vCPUs (AMD EPYC, Intel Xeon).", "levels of the glass in our DFT code, once with HSE06 and twice with dielectric-dependent PBE0, 6 runs (108 atoms): 291 to 541 s each on 16 vCPUs (AMD EPYC, Intel Xeon).", "melt and quench of the insulator on the channel with PET-MAD, 10 runs (224 atoms): 713 to 1,513 s each on 16 vCPUs (AMD EPYC, Intel Xeon).", "r²SCAN relaxation of the stack in our DFT code, 10 runs (224 atoms): 163 to 412 s each on 16 vCPUs (AMD EPYC, Intel Xeon)."]}